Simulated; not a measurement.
{"formula": "RbNb3O8", "space_group": "Pmmn", "property": "spin–orbit splittings at the band edges", "method": {"name": "r²SCAN with spin–orbit coupling", "program": "dft", "known_error": "In our tests on 11 semiconductors with no atom heavier than tellurium, r²SCAN's split-off energies were typically 5% under the measured ones (in Carrier and Wei, arXiv:cond-mat/0403409), while its gaps are usually too narrow, and its spin splittings have had only one test against measurement (Sakano et al., arXiv:1205.3005)."}, "notes": ["The bands, and so the gap, were made self-consistent with spin–orbit coupling, with no atom moved.", "The crystal has an inversion, which with time reversal keeps every level twofold, so no band's spins are split.", "Coordinates of k are in the reciprocal axes of the conventional cell.", "The remaining notes are on the crystal's structure and ground state.", "In a wide-gap oxide of Ti, V, Nb, Ta, Mo or W, the gap in r²SCAN is typically 0 to 15% below the measured edge of absorption, by our tests."], "structure": {"origin_choice": 2, "cell": {"a": 3.804, "b": 9.122, "c": 11.204}, "sites": [["Rb", "2a", 0.25, 0.25, 0.0524], ["Nb", "2b", 0.25, 0.75, 0.4882], ["Nb", "4e", 0.25, 0.0617, 0.7222], ["O", "2a", 0.25, 0.25, 0.5622], ["O", "2a", 0.25, 0.25, 0.8036], ["O", "4e", 0.25, 0.5524, 0.8476], ["O", "4e", 0.25, 0.5939, 0.3279], ["O", "4e", 0.25, 0.5961, 0.5907]], "relaxed_in": "r²SCAN", "starting_structure": "a guess, made by putting other elements into another crystal's structure, and relaxing or resizing it with learned potentials"}, "values": {"r²SCAN_gap_without_the_coupling_eV": 3.09, "r²SCAN_gap_with_the_coupling_eV": 3.09, "valence_top_at": "near k = (0.49, 0.5, 0.44)", "conduction_bottom_at": "zone-boundary point k = (0, 0, 0.5)", "valence_spin_splitting_meV": 0, "valence_spin_splitting_coefficient_α_eV_Å": 0, "conduction_spin_splitting_meV": 0, "conduction_spin_splitting_coefficient_α_eV_Å": 0}, "ground_state": {"method": "r²SCAN", "program": "dft", "energy_above_hull_meV_per_atom": 0, "magnetic_order": "none"}, "notes_on_the_results": {"notes": ["Without the coupling, neither edge is a threefold level that lies clear of the other bands, so no split-off energy is given."]}, "run_times": {"this_property": ["r²SCAN+SOC single point with band energies (24 atoms, 24 k-points, with a search for the band edges over many further k-points): 14 s on 16 vCPUs (AMD EPYC)."]}}